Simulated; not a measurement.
{"formula": "Zr2Pd2InSb", "space_group": "I-42d", "property": "Raman spectrum", "method": {"name": "harmonic modes at Γ, from force constants, Born charges and Raman tensors by perturbation theory in r²SCAN, with Placzek's formula for a powder's areas at 532 nm and 300 K, off resonance", "program": "The DFT code, with our own scripts for the modes, their symmetries and their areas", "known_error": "In our tests on 40 insulators, half of 110 measured Raman lines were met within 1.4%, and nine in ten within 7%."}, "notes": ["Strongest means of largest area. Widths aren't calculated, and a narrow line may stand taller.", "Only a few kinds of bond are examined in naming a mode's motion, so it may also stretch others.", "Polar modes are given at their transverse frequencies, with only the Raman area that is scattered within about 15 cm⁻¹ of those. Their longitudinal and oblique waves scatter at other frequencies, and are left out of the lines, the total and the shares.", "Stability away from Γ wasn't calculated.", "The values leave out spin–orbit coupling.", "The remaining notes are on the crystal's structure and ground state.", "In an intermetallic compound, boride, carbide or silicide of a transition metal, the gap in r²SCAN can be too wide as well as too narrow."], "caution": "Some of these results are doubtful; see the notes after them.", "values": {"lines_allowed_by_symmetry": 20, "strongest_line_cm-1": null, "strongest_line_percent_of_area": null, "strongest_line_efficiency_1e-9_per_cm_per_sr": null, "total_efficiency_1e-9_per_cm_per_sr": null, "lines": [{"frequency_cm-1": 105, "symmetry": "E", "area_percent_of_strongest": null, "kinetic_energy_and_motion": "In 53%, Pd 28%"}, {"frequency_cm-1": 109, "symmetry": "E", "area_percent_of_strongest": null, "kinetic_energy_and_motion": "Pd 40%, Sb 33%, In 24%"}, {"frequency_cm-1": 109, "symmetry": "B1", "area_percent_of_strongest": null, "kinetic_energy_and_motion": "In 60%, Zr 28%"}, {"frequency_cm-1": 110, "symmetry": "E", "area_percent_of_strongest": null, "kinetic_energy_and_motion": "Sb 43%, Zr 29%, In 26%"}, {"frequency_cm-1": 111, "symmetry": "B2", "area_percent_of_strongest": null, "kinetic_energy_and_motion": "Pd 38%, Sb 35%, In 26%"}, {"frequency_cm-1": 114, "symmetry": "B1", "area_percent_of_strongest": null, "kinetic_energy_and_motion": "Sb 59%, Pd 30%"}, {"frequency_cm-1": 127, "symmetry": "E", "area_percent_of_strongest": null, "kinetic_energy_and_motion": "Zr 54%, Pd 40%"}, {"frequency_cm-1": 136, "symmetry": "E", "area_percent_of_strongest": null, "kinetic_energy_and_motion": "Zr 50%, Pd 35%"}, {"frequency_cm-1": 142, "symmetry": "A1", "area_percent_of_strongest": null, "kinetic_energy_and_motion": "Pd 79%, Zr 21%"}, {"frequency_cm-1": 169, "symmetry": "B2", "area_percent_of_strongest": null, "kinetic_energy_and_motion": "In 35%, Sb 27%, Zr 23%"}, {"frequency_cm-1": 169, "symmetry": "E", "area_percent_of_strongest": null, "kinetic_energy_and_motion": "In 34%, Sb 27%, Zr 23%"}, {"frequency_cm-1": 180, "symmetry": "A1", "area_percent_of_strongest": null, "kinetic_energy_and_motion": "Zr 79%, Pd 21%"}, {"frequency_cm-1": 183, "symmetry": "B2", "area_percent_of_strongest": null, "kinetic_energy_and_motion": "Pd 63%, In 19%, Sb 16%"}, {"frequency_cm-1": 183, "symmetry": "B1", "area_percent_of_strongest": null, "kinetic_energy_and_motion": "Pd 61%, Sb 25%; stretches Pd–Sb"}, {"frequency_cm-1": 191, "symmetry": "E", "area_percent_of_strongest": null, "kinetic_energy_and_motion": "Pd 50%, Zr 48%"}, {"frequency_cm-1": 193, "symmetry": "B2", "area_percent_of_strongest": null, "kinetic_energy_and_motion": "Pd 50%, Zr 45%"}, {"frequency_cm-1": 201, "symmetry": "B1", "area_percent_of_strongest": null, "kinetic_energy_and_motion": "Zr 63%, In 24%"}, {"frequency_cm-1": 202, "symmetry": "E", "area_percent_of_strongest": null, "kinetic_energy_and_motion": "Zr 54%, In 26%, Pd 18%"}, {"frequency_cm-1": 205, "symmetry": "E", "area_percent_of_strongest": null, "kinetic_energy_and_motion": "Zr 44%, Pd 25%, Sb 19%"}, {"frequency_cm-1": 207, "symmetry": "E", "area_percent_of_strongest": null, "kinetic_energy_and_motion": "Zr 57%, Sb 29%"}], "optical_modes_by_where_symmetry_allows_them": {"Raman": "2A1 + 4B1", "Raman and infrared": "4B2 + 10E", "neither Raman nor infrared": "3A2"}, "mean_electronic_permittivity": 19.67}, "structure": {"cell": {"a": 6.351, "c": 12.755}, "sites": [["Zr", "8c", 0, 0, 0.2455], ["Pd", "8d", 0.2559, 0.25, 0.125], ["In", "4a", 0, 0, 0], ["Sb", "4b", 0, 0, 0.5]], "relaxed_in": "r²SCAN", "starting_structure": "a calculated one from the Open Quantum Materials Database"}, "ground_state": {"method": "r²SCAN", "program": "dft", "energy_above_hull_meV_per_atom": 0, "magnetic_order": "none"}, "notes_on_the_results": {"notes": ["In r²SCAN the least direct gap is only 0.56 eV, under our limit of 0.7 eV, below which a response of third order depends strongly on the gap, and may not be converged. So the lines' areas are unsettled, and nothing that rests on them counts as a value.", "By the unsettled areas, the line of largest area, at 180 cm⁻¹ and of symmetry A1, has an efficiency of 10395 × 10⁻⁹ per cm and steradian, and 44% of the area of all the transverse lines. Together, they have 23609 × 10⁻⁹ per cm and steradian.", "In the vibration at 180 cm⁻¹, with the largest move of an atom taken as 0.1 Å, the first-order changes of length include +0.03 Å for Pd–Sb (2.73 Å long), −0.08 to +0.09 Å for Zr–Pd (2.74 to 2.77 Å long) and −0.03 Å for Pd–In (2.78 Å long).", "With a least direct gap of only 0.56 eV in r²SCAN, the Raman strengths are rough, and in our test a gap of 1.2 eV gave ZnO the wrong strongest line. They grow fast as a gap narrows, so any error in the gap shows in them, and a laser of 2.33 eV that is near the real gap, or above it, gives other strengths, by resonance."]}, "run_times": {"this_property": ["r²SCAN DFPT Γ-point phonons, permittivity and Born charges with their ground state (12 atoms, 147 k-points, 8×8×8 k-mesh for the density and further k-points of its own for the field's response): 3.5 min on 16 vCPUs (AMD EPYC).", "r²SCAN DFPT Raman tensors and χ⁽²⁾ with their ground state (12 atoms, 4×4×4 k-mesh, 9×9×9 k-mesh for the density and further k-points of its own for the field's response): 16 min on 16 vCPUs (AMD EPYC).", "Together these used 5.3 vCPU-hours."]}}